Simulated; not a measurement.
{"formula": "Ag2ScAlO4", "space_group": "P-3m1", "property": "elastic stiffness", "method": {"name": "r²SCAN, from the stresses under strains of about 1% with the atoms relaxed, at 0 K", "program": "dft", "known_error": "In our tests of r²SCAN on semiconductors and insulators without moments, the bulk modulus was typically 6% from the measured one (167 crystals), and the shear modulus 4%, mostly too high (57)."}, "notes": ["The constants are the independent ones, in Voigt's notation, with x along a and y in the plane of a and b.", "The first three moduli are a polycrystal's, as Hill's means of Reuss's and Voigt's bounds, and they give the sound speeds and the Debye temperature. The hydrostatic bulk modulus is a single crystal's, in the limit of zero pressure. The minimum conductivity is Cahill's estimate of what vibrations alone would carry in the same solid fully disordered, at high temperature, and isn't the crystal's.", "An elastically stable crystal can still have unstable vibrations.", "The remaining notes are on the crystal's structure and ground state.", "r²SCAN puts Cu's and Ag's filled d levels too high, so such a compound's gap is typically 0.8 to 1.5 eV too narrow, and can close."], "caution": "Some of these results are doubtful; see the notes after them.", "structure": {"cell": {"a": 3.038, "c": 12.392}, "sites": [["Ag", "2d", "1/3", "2/3", 0.2564], ["Sc", "1a", 0, 0, 0], ["Al", "1b", 0, 0, 0.5], ["O", "2d", "1/3", "2/3", 0.0883], ["O", "2d", "1/3", "2/3", 0.4262]], "relaxed_in": "r²SCAN", "starting_structure": "a calculated one from the Open Quantum Materials Database"}, "values": {"bulk_modulus_GPa": 150, "shear_modulus_GPa": 45.9, "young_modulus_GPa": 125, "poisson_ratio": 0.36, "elastically_stable": true, "elastic_constants_GPa": {"C11": 239, "C12": 84.4, "C13": 79.8, "C33": 428, "C44": 13.2, "C14": -1.7}, "density_g_per_cm3": 5.9, "hydrostatic_bulk_modulus_GPa": 146, "bulk_modulus_bounds_GPa": [146, 155], "shear_modulus_bounds_GPa": [27.0, 64.8], "universal_anisotropy_index": 7.1, "bulk_over_shear_modulus": 3.28, "young_moduli_along_x_y_z_GPa": [202, 202, 389], "linear_compressibilities_along_x_y_z_per_TPa": [2.77, 2.77, 1.3], "longitudinal_sound_speed_km_per_s": 5.99, "transverse_sound_speed_km_per_s": 2.79, "mean_sound_speed_km_per_s": 3.14, "debye_temperature_K": 404, "minimum_lattice_thermal_conductivity_W_per_m_K": 1.2}, "ground_state": {"method": "r²SCAN", "program": "dft", "energy_above_hull_meV_per_atom": 67, "magnetic_order": "none"}, "notes_on_the_results": {"notes": ["The crystal is so anisotropic that its polycrystal's shear modulus, and what follows from that, is only a rough guide."]}, "run_times": {"this_property": ["r²SCAN relaxation in a fixed cell for the elastic constants, 4 runs (8 atoms, 225 k-points): from 9 s (3 steps) to 11 s (4 steps) on 16 vCPUs (AMD EPYC), summing to 39 s.", "r²SCAN relaxation in a fixed cell for the elastic constants (8 atoms, 225 k-points, 1 step): 8 s on 4 vCPUs (AMD EPYC).", "Together these used 11 vCPU-minutes."]}}